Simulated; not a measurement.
{"formula": "Mn2P", "space_group": "P-62m", "property": "surface energy and work function", "of": {"face": "(0 0 0 1)", "terminations": ["Mn3P2, with Mn3P at 1.70 Å beneath it as cut", "Mn3P, with Mn3P2 at 1.70 Å beneath it as cut"]}, "method": {"name": "r²SCAN on a slab", "program": "dft", "known_error": "In our r²SCAN tests on four faces of Fe and Ni, work functions were 0.25 to 1.0 eV too low, and Fe's mean surface energy matched measurement; other magnets' are untested."}, "notes": ["The slab was started in the crystal's magnetic order, and no other was tried at the face.", "The surface stress is rough: in our test on one face of a metal, it went from 0.8 to 1.9 N/m with the mesh and the thickness.", "The moments are sizes, for each element's outermost atoms, however deep those lie. Each is within a sphere whose radius is about 0.4 of its atom's shortest bond, so a change in that bond at the face changes the value by that alone.", "The cut breaks 27.4 Mn–Mn (2.68 to 2.85 Å) and 27.4 Mn–P (2.30 to 2.57 Å) bonds per nm², for the two new faces together.", "The slab's two sides differ, so its energy and stress are their means, and any pair of numbers is in the order of the terminations.", "The slab is bare and stoichiometric. A learned potential (PET-OMat) chose its cut and starting positions, from which r²SCAN relaxed it, with its middle held. A reconstruction may have been missed, and no other thickness was tried.", "The remaining notes are on the crystal's structure and ground state.", "A real form can lie above another if it is made at high pressure or temperature. DFT can also misrank two forms, as r²SCAN puts rutile above anatase, and hcp Co above bcc.", "r²SCAN can give a metal moments that are too large, or that the real one lacks, and can choose the wrong order.", "r²SCAN's large moments on Mn made several metals' volumes over 5% too large in our tests."], "caution": "The crystal's structure or ground state is in some doubt; see the notes after the results.", "values": {"mean_surface_energy_J_per_m2": 1.62, "work_function_eV": [4.44, 3.52], "mean_tensile_surface_stress_averaged_over_directions_N_per_m": 0.1, "outer_atoms_move_out_from_slab_middle_A": [{"Mn": {"least": 0.07, "greatest": 0.22}, "P": 0.0}, {"Mn": -0.13, "P": 0.15}], "moment_within_spheres_of_topmost_atoms_μB": [{"Mn": 3.44}, {"Mn": 3.73}], "their_moment_within_spheres_in_the_crystal_μB": [{"Mn": 2.46}, {"Mn": 3.32}]}, "structure": {"cell": {"a": 6.163, "c": 3.405}, "sites": [["Mn", "3f", 0.4068, 0, 0], ["Mn", "3g", 0.7437, 0, 0.5], ["P", "1a", 0, 0, 0], ["P", "2d", "1/3", "2/3", 0.5]], "relaxed_in": "r²SCAN", "starting_structure": "a measured one from the Crystallography Open Database", "slab": {"atoms": 36, "thickness_A": 13.6, "surface_cell": {"a": 6.16, "b": 6.16, "gamma": 119.9}}}, "ground_state": {"method": "r²SCAN", "program": "dft", "energy_above_hull_meV_per_atom": 13, "magnetic_order": "ferrimagnetic", "kind_of_order_is_decided_in_this_method": false}, "notes_on_the_results": {"notes": ["The remaining notes are on the crystal's structure and ground state.", "The crystal lies 13 meV per atom above another structure of this formula, one built by analogy with a form of V₂P, in space group Pnma.", "The magnetic order is undecided, since the lowest states are too close to rank with confidence.", "A non-collinear magnetic order, of which none was calculated, is likely to be lower.", "In its magnetic order, a distortion shifts atoms by up to 0.10 Å, which is averaged out in the structure that is given."]}, "run_times": {"this_property": ["The learned potential PET-OMat, first guess at the structure, which DFT may not use (9 atoms): 7 s on 4 vCPUs (AMD EPYC).", "The learned potential PET-OMat, screening and relaxations of candidate slabs, 3 runs (at most 96 atoms): from 41 s (1 face) to 3.5 min (12 faces) on 16 vCPUs, summing to 5.0 min.", "r²SCAN relaxation in a fixed cell, 3 runs (spin-polarised, cell with vacuum): from 79 s (18 atoms, 66 k-points, 7 steps) to 3.2 min (45 atoms, 36 k-points, 6 steps) on 16 vCPUs (AMD EPYC), summing to 6.6 min.", "r²SCAN single point, 6 runs (spin-polarised): from 35 s (9 atoms, 1,620 k-points) to 3.9 min (45 atoms, 64 k-points, cell with vacuum) on 16 vCPUs (AMD EPYC), summing to 10 min.", "Together these used 5.8 vCPU-hours.", "These runs were for 3 cuts of its faces together."]}}